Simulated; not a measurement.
{"formula": "SrAg2InGe", "space_group": "Imm2", "property": "plasma frequency and Fermi velocity", "method": {"name": "r²SCAN", "program": "The DFT code and BoltzTraP2 26.3.1", "known_error": "In our tests on 28 metals, its plasma frequencies missed the measured ones by 13% in the median and were mostly too high, most of all in the magnets Fe and FeSn, at 1.7 and 2.6 times the measured."}, "notes": ["BoltzTraP2 interpolated the bands from 306 irreducible k-points. The sums over the Fermi surface are at 300 K, without spin–orbit coupling. The plasma frequency is Drude's, unscreened. All electrons are taken to have one mean free path λ, which isn't calculated. Correlations that make electrons heavier are left out."], "structure": {"cell": {"a": 4.342, "b": 4.557, "c": 11.819}, "sites": [["Sr", "2a", 0, 0, 0], ["Ag", "2a", 0, 0, 0.3858], ["Ag", "2b", 0, 0.5, 0.7259], ["In", "2b", 0, 0.5, 0.2476], ["Ge", "2a", 0, 0, 0.6033]], "relaxed_in": "r²SCAN", "starting_structure": "a calculated one from the Alexandria database"}, "values": {"plasma_frequency_eV": 4.55, "rms_fermi_velocity_1e5_m_per_s": 6.98, "resistivity_times_mean_free_path_1e-16_ohm_m2": 18.5, "lowest_plasma_frequency_eV": 3.67, "highest_plasma_frequency_eV": 5.49, "resistivity_times_mean_free_path_along_best_axis_1e-16_ohm_m2": 14.7, "resistivity_times_mean_free_path_along_worst_axis_1e-16_ohm_m2": 21.3}, "ground_state": {"method": "r²SCAN", "program": "dft", "energy_above_hull_meV_per_atom": 21, "magnetic_order": "none"}, "notes_on_the_results": {"notes": ["The plasma frequency is 5.49 eV along c, 4.29 along b and 3.67 along a, with a root mean square of 4.55. On their own k-mesh, these sums have 0.38 states per eV and atom at the Fermi level.", "The resistivity times λ is 14.7 × 10⁻¹⁶ Ω m² along c, 21.0 along a and 21.3 along b, with a harmonic mean of 18.5."]}, "run_times": {"this_property": ["r²SCAN single point with band energies, 3 runs (5 atoms, 392 k-points): from 28 s (bands at 143 k-points) to 64 s (bands at 320 k-points) on 4 vCPUs (AMD EPYC), summing to 2.3 min.", "BoltzTraP2, band interpolation and Boltzmann transport, 2 runs (5 atoms, 3 bands): 12 s (143 irreducible k-points) and 12 s (306 irreducible k-points) on 4 vCPUs (AMD EPYC).", "Together these used 11 vCPU-minutes."]}}